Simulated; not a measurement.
{"formula": "CaAs2O6", "space_group": "P-31m", "property": "Seebeck coefficient against doping and temperature", "of": {"carriers": "electrons"}, "method": {"name": "Boltzmann equation at a constant relaxation time, on HSE06's bands with spin–orbit coupling, as our own script fitted them to its levels and r²SCAN's", "program": "The DFT code and BoltzTraP2 26.3.1"}, "notes": ["BoltzTraP2 interpolated the bands from 101 k-points that symmetry leaves distinct, and misses further points near the edges by about 3 meV.", "Each mass is that of one parabolic band with as many electrons and the same conductivity or Seebeck coefficient.", "The values without an axis are for grains of all orientations side by side.", "While one sign of carrier conducts, the coefficient depends on how the relaxation time changes with energy, and not on its length. The second set of values has scattering in proportion to the density of states, which in doped crystals missed measurements by more, nearly always falling short, and sometimes had the wrong sign.", "The highest power factor is sought among the dopings of 10¹⁷ to 10²¹ per cm³ that give the coefficient the carriers' own sign, and leave the Fermi level within 0.5 eV of the gap.", "Doping only moves the Fermi level in the static crystal's bands, which is crude at 10²¹ per cm³. Phonon drag and polarons are left out, and whether the crystal can be so doped or so heated isn't calculated.", "The remaining notes are on the crystal's structure and ground state.", "The gap in r²SCAN is typically 20 to 30% too narrow, by our tests."], "caution": "Some of these results are doubtful; see the notes after them.", "structure": {"cell": {"a": 4.841, "c": 5.098}, "sites": [["Ca", "1a", 0, 0, 0], ["As", "2d", "1/3", "2/3", 0.5], ["O", "6k", 0.3769, 0, 0.2981]], "relaxed_in": "r²SCAN", "starting_structure": "a calculated one from the Materials Project"}, "values": {"net_doping_per_cm3": [1e+18, 1e+19, 1e+20, 1e+21], "seebeck_coefficient_microvolt_per_K": {"300 K": [-396, -206, -66, null], "600 K": [-487, -292, -120, null], "900 K": [-542, -345, -162, null]}, "seebeck_coefficient_with_scattering_by_density_of_states_microvolt_per_K": {"300 K": [-345, -162, -39, null], "600 K": [-435, -242, -79, null], "900 K": [-487, -291, -113, null]}, "seebeck_coefficient_by_axis_microvolt_per_K": {"a": {"300 K": [-396, -206, -66, null], "600 K": [-488, -292, -121, null], "900 K": [-542, -346, -164, null]}, "c": {"300 K": [-395, -205, -65, null], "600 K": [-486, -290, -118, null], "900 K": [-539, -342, -159, null]}}, "conductivity_over_relaxation_time_1e18_per_ohm_m_s": {"300 K": [0.059, 0.59, 5.5, null], "600 K": [0.057, 0.56, 5.3, null], "900 K": [0.054, 0.54, 5.1, null]}, "conductivity_over_relaxation_time_by_axis_1e18_per_ohm_m_s": {"a": {"300 K": [0.067, 0.67, 6.2, null], "600 K": [0.064, 0.64, 6.1, null], "900 K": [0.061, 0.61, 5.8, null]}, "c": {"300 K": [0.044, 0.44, 4.0, null], "600 K": [0.042, 0.41, 3.9, null], "900 K": [0.039, 0.39, 3.7, null]}}, "fermi_level_above_the_conduction_band_bottom_eV": {"300 K": [-0.05, 0.02, 0.16, null], "600 K": [-0.16, -0.04, 0.14, null], "900 K": [-0.3, -0.11, 0.11, null]}, "conductivity_mass_in_electron_masses": {"300 K": [0.47, 0.48, 0.51, null], "600 K": [0.5, 0.5, 0.53, null], "900 K": [0.52, 0.53, 0.55, null]}, "seebeck_mass_in_electron_masses": {"300 K": [0.47, 0.47, 0.48, null], "600 K": [0.48, 0.48, 0.49, null], "900 K": [0.48, 0.48, 0.49, null]}, "highest_power_factor_over_relaxation_time_1e10_W_per_m_K2_s": {"300 K": 2.8, "600 K": 7.8, "900 K": 14}, "doping_at_that_power_factor_per_cm3": {"300 K": 3e+19, "600 K": 8e+19, "900 K": 1e+20}, "seebeck_coefficient_at_that_power_factor_microvolt_per_K": {"300 K": -130, "600 K": -135, "900 K": -139}, "gap_of_these_bands_eV": 5.71}, "ground_state": {"method": "r²SCAN", "program": "dft", "energy_above_hull_meV_per_atom": 0, "magnetic_order": "none"}, "notes_on_the_results": {"notes": ["The bands are r²SCAN's, corrected by a fit to HSE06's own levels at 46 k-points. Near the edges the fit misses a point that is left out of it by about 8 meV, on average.", "The bands have a gap of 5.71 eV, against a gap of 4.49 eV in r²SCAN with spin–orbit coupling.", "Within 0.3 eV of their bottom, the conduction bands have minima at Γ (one valley).", "A null Seebeck coefficient at one doping is where the Fermi level would lie over 0.5 eV beyond the gap, which wasn't calculated."], "on_the_method": {"known_error": "In our only tests with gaps over 1 eV in r²SCAN, on three oxides and TiCoSb, whose gaps reach 2.2 eV, it fell short of all 14 measured coefficients, typically by a third."}}, "run_times": {"this_property": ["r²SCAN+SOC single point with band energies, 2 runs (9 atoms, 5×5×5 k-mesh): 8 s (bands at 57 k-points) and 10 s (bands at 65 k-points) on 16 vCPUs (AMD EPYC).", "r²SCAN+SOC single point with band energies, 4 runs (9 atoms, 5×5×5 k-mesh): from 10 s (bands at 3 k-points) to 14 s (bands at 13 k-points) on 4 vCPUs (AMD EPYC), summing to 48 s.", "Gaussian-process model of a hybrid's correction to the bands, 3 runs: 1 to 2 s each on 4 vCPUs (Intel Xeon), summing to 4 s.", "HSE06+SOC single point with band energies, 2 runs (9 atoms, 4×4×4 k-mesh, light settings): 55 s (bands at 18 k-points) and 60 s (bands at 15 k-points) on 16 vCPUs (AMD EPYC).", "BoltzTraP2, band interpolation and Boltzmann transport (9 atoms, 9 bands, 101 irreducible k-points): 11 s on 4 vCPUs (Intel Xeon).", "BoltzTraP2, band interpolation and search for valleys (9 atoms, 9 bands, 101 irreducible k-points): 3 s on 4 vCPUs (Intel Xeon).", "Together these used 40 vCPU-minutes."]}}